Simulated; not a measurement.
{"formula": "K3AgPu2S6", "space_group": "C2/m", "property": "band gap", "method": {"name": "HSE06, without phonons or spin–orbit coupling", "program": "dft", "known_error": "We have no test on such magnets, and in our tests on four magnetic dioxides of actinides HSE06 missed the measured gap by 0.3 eV on average."}, "notes": ["The least direct gap is taken within one spin.", "HSE06's band edges were sought on its k-mesh, at points where the ground state's bands lie at or near their edges, and where its own levels pointed to a narrower gap. So a place that symmetry doesn't fix is usually taken from those bands, and is only rough.", "Spin–orbit coupling, which is left out, splits a partly filled f shell, and may change this gap markedly.", "Coordinates of k are in the reciprocal axes of the conventional cell.", "The remaining notes are on the crystal's structure and ground state.", "A partly filled 5f shell has several states in r²SCAN, and a calculation can end in one that is up to 0.1 eV per atom above the lowest, with another gap and another ranking of the magnetic orders.", "r²SCAN puts the filled 5f levels of plutonium too high and the empty ones too low, so the real gap may be much wider than r²SCAN's.", "r²SCAN+rVV10 can choose the wrong magnetic order, or give one to a crystal that really has none."], "caution": "The crystal's structure or ground state is in some doubt; see the notes after the results.", "values": {"band_gap_eV": 1.28, "gap_type": "indirect", "valence_top_at": "near k = (0.45, 0, −0.49)", "conduction_bottom_at": "zone-boundary point k = (0, 0, 0.5)", "least_direct_gap_eV": 1.36, "least_direct_gap_at": "zone-boundary point k = (0, 0, 0.5)", "band_gap_with_spin_orbit_eV": null}, "structure": {"cell": {"a": 7.006, "b": 11.98, "c": 7.57, "beta": 107.16}, "sites": [["K", "2a", 0, 0, 0], ["K", "4g", 0, 0.3432, 0], ["Ag", "2d", 0, 0.5, 0.5], ["Pu", "4h", 0, 0.1677, 0.5], ["S", "4i", 0.2188, 0, 0.7004], ["S", "8j", 0.2461, 0.3237, 0.707]], "relaxed_in": "r²SCAN+rVV10", "starting_structure": "a calculated one from the Alexandria database"}, "ground_state": {"method": "r²SCAN+rVV10", "program": "dft", "energy_above_hull_meV_per_atom": 32, "band_gap_eV": 0.45, "band_gap_with_spin_orbit_eV": 0.42, "magnetic_order": "ferromagnetic", "kind_of_order_is_decided_in_this_method": false}, "notes_on_the_results": {"notes": ["Both edges belong to the majority spin.", "HSE06 with spin–orbit coupling isn't set up here for magnets. The change that the coupling makes in r²SCAN+rVV10 would leave a gap of 1.26 eV, but what it does to this partly filled shell there needn't hold in HSE06.", "The remaining notes are on the crystal's structure and ground state.", "The ground state's moments on plutonium are the spins alone, without the orbital moments that spin–orbit coupling brings. The real moments on plutonium, and their order, may be quite different, or they may vanish.", "The magnetic order is undecided, since the lowest states are too close to rank with confidence."]}, "run_times": {"this_property": ["HSE06 single point with band energies, 2 runs (12 atoms, 3×3×3 k-mesh, bands at 8 k-points, spin-polarised): 5.0 to 11 min each on 16 vCPUs (Intel Xeon).", "PBEsol+U single point, 3 runs (12 atoms, 8 k-points, spin-polarised): 11 to 43 s each on 4 vCPUs (Intel Xeon), summing to 74 s.", "PBEsol+U search for the lowest filling of the orbitals (12 atoms, 8 k-points, spin-polarised, light settings): 1.8 min on 4 vCPUs (Intel Xeon).", "Together these used 4.4 vCPU-hours."]}}